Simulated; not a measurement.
{"formula": "YScCu10", "space_group": "Pmmm", "property": "optical response and colour of a metal", "method": {"name": "r²SCAN", "program": "dft", "known_error": "In our tests on 21 metals, its reflectance near 633 nm missed the measured one by 4 percentage points in the median, but by 19 to 28 in copper, TiN and AuAl₂, and in an earlier test by 38 in VN."}, "notes": ["The spectrum is that of independent particles, without local fields or spin–orbit coupling. The free electrons' damping isn't calculated, but taken as 0.1 eV. The transitions between bands are smeared by 0.1 eV, and their lifetimes, which would smooth peaks and dips, are left out.", "A reflectance is a flat surface's at normal incidence, and the colour is that of its mirror reflection in daylight. They and ε are means over polarisations. The film is free-standing and has that mean ε, and the sunlight is AM1.5G. The sphere is far smaller than the wavelength, and a value for a range is a mean over photon energy.", "r²SCAN puts the filled d bands of Cu too high, so any transitions from them begin too low, in a true metal by some tenths of an eV.", "The lowest plasmon is taken as the first energy at which ε₁ rises through zero with an ε₂ under 2, or under 5 if that zero is sharp. The strongest peak of energy loss can lie far higher. Over 8 eV ε₁ often grazes zero, so the plasmon can be many eV wide, and another zero could have counted. Its energy hasn't been tested against measurement."], "structure": {"cell": {"a": 4.045, "b": 4.914, "c": 8.514}, "sites": [["Y", "1a", 0, 0, 0], ["Sc", "1g", 0, 0.5, 0.5], ["Cu", "1d", 0.5, 0, 0.5], ["Cu", "1f", 0.5, 0.5, 0], ["Cu", "2q", 0, 0, 0.3398], ["Cu", "2r", 0, 0.5, 0.1748], ["Cu", "4v", 0.5, 0.2516, 0.254]], "relaxed_in": "r²SCAN", "starting_structure": "a calculated one from the Alexandria database"}, "values": {"unscreened_plasma_energy_of_free_electrons_eV": 5.62, "least_unscreened_plasma_energy_over_polarisations_eV": 4.38, "polarisation_of_plasmon_and_onset": "along a", "lowest_plasmon_eV": 10.62, "interband_onset_eV": null, "reflectance_percent": {"450 nm": 51, "550 nm": 58, "633 nm": 62, "650 nm": 63}, "permittivity_at_633_nm": {"ε1": -7.1, "ε2": 11}, "interband_ε2": {"0.5 eV": 89, "0.75 eV": 63, "1 eV": 30, "1.25 eV": 17, "1.5 eV": 12, "2 eV": 11, "3 eV": 9.9, "5 eV": 5.5}, "plasmonic_quality_−ε1/ε2_at_633_nm": 0.63, "colour_CIELAB": {"L*": 81, "a*": 2, "b*": 6, "C*": 7}, "sunlight_absorbed_by_an_opaque_piece_percent": 29, "daylight_through_a_10_nm_film_percent": 36, "width_of_hyperbolic_range_eV": 0.0, "absorption_of_a_small_sphere_in_water_um2_per_um3": {"400 to 700 nm": 24, "700 to 1350 nm": 3.7}, "mean_interband_ε2_from_800_to_2500_nm": 39}, "ground_state": {"method": "r²SCAN", "program": "dft", "energy_above_hull_meV_per_atom": 16, "magnetic_order": "none"}, "notes_on_the_results": {"notes": ["The free electrons' plasma energy is 5.62 eV (7.5 along a, 4.4 along b and 4.5 along c). The plasmon is given for light polarised along a, where the crystal conducts best. That polarisation's ε₁ first rises through zero at 8.15 eV, but with an ε₂ of 2.1 that is too damped to count as a plasmon. With such a loss a zero counts only if its width is under a fifth of its energy, and this one's width is 3.55 eV. The lowest zero that is sharp, or has little loss, is the plasmon at 10.62 eV.", "For light polarised along a, the ε₂ of the transitions between bands is already over 1 at 0.3 eV, the lowest energy that is looked at, so no onset is given. A clear window, in which it stays under 1 just above the plasmon, is looked for only where the plasmon lies under 5 eV.", "At 633 nm, by axis, ε is −10 + 7.3i along a, −5.2 + 14i along b and −5.8 + 13i along c. Depending on the polarisation, it reflects 73% along a, 57% along b and 58% along c, a contrast of 16 points.", "The absorption of a small sphere of it in water has no strong, clear peak between 0.5 and 5 eV, but rises to 86 μm² per μm³ by 5 eV. The sphere's plasmon needs ε₁ near −3.5 and a small ε₂."]}, "run_times": {"this_property": ["r²SCAN single point with independent-particle optics (12 atoms, 378 k-points, 189-point k-mesh for the optics, 172 bands, k·p interpolation between the k-points): 2.0 min on 4 vCPUs (AMD EPYC)."]}}